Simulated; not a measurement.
{"formula": "Rb3AcBi2Se6", "space_group": "C2/m", "property": "effective masses", "method": {"name": "r²SCAN+rVV10 without spin–orbit coupling or phonons, as the bare bands' conductivity masses, averaged over each edge's carriers at 300 K", "program": "The DFT code and BoltzTraP2 26.3.1", "known_error": "Without spin–orbit coupling, masses in compounds of Tl, Pb, Bi, Po or At can be far off, and in our tests on two lead chalcogenides were about four times the measured ones or more."}, "notes": ["A carrier's mass is the harmonic mean over directions.", "The distance to the next band is the least at one k-point, among the states within 0.1 eV of the edge.", "Spin–orbit coupling on its heavy atoms can change the masses markedly.", "Coordinates of k are in the reciprocal axes of the conventional cell.", "The remaining notes are on the crystal's structure and ground state.", "Without spin–orbit coupling, the gap in r²SCAN+rVV10 of a compound of Pb, Bi or Po can be far wider than the real one, as it is in PbTe and Bi₂Te₃.", "With spin–orbit coupling a gap in r²SCAN+rVV10 is usually too narrow, so it needn't be nearer the real one than the gap without."], "values": {"electron_mass_mₑ": 0.73, "electron_masses_by_direction_mₑ": {"at 3° from a": 0.5, "along b": 0.56, "at 3° from the normal to the ab plane": 3.4}, "electron_density_of_states_mass_mₑ": 0.9, "effective_density_of_conduction_states_at_300_K_per_cm3": 2.2e+19, "conduction_bottom_at": "zone-boundary point k = (0, 0, 0.5)", "distance_to_the_next_conduction_band_eV": 0.69, "hole_mass_mₑ": 2.0, "hole_masses_by_direction_mₑ": {"at 2° from a": 1.3, "along b": 1.4, "at 2° from the normal to the ab plane": 32}, "hole_density_of_states_mass_mₑ": 7.6, "effective_density_of_valence_states_at_300_K_per_cm3": 5.2e+20, "valence_top_at": "zone-boundary point k = (0, 1, 0.5)", "distance_to_the_next_valence_band_eV": 0.0}, "structure": {"cell": {"a": 7.586, "b": 13.143, "c": 8.344, "beta": 107.69}, "sites": [["Rb", "2a", 0, 0, 0], ["Rb", "4g", 0, 0.3352, 0], ["Bi", "4h", 0, 0.1669, 0.5], ["Ac", "2d", 0, 0.5, 0.5], ["Se", "4i", 0.2229, 0, 0.7071], ["Se", "8j", 0.2425, 0.3267, 0.7076]], "relaxed_in": "r²SCAN+rVV10", "starting_structure": "a calculated one from the Alexandria database"}, "ground_state": {"method": "r²SCAN+rVV10", "program": "dft", "energy_above_hull_meV_per_atom": 3, "magnetic_order": "none"}, "run_times": {"this_property": ["r²SCAN+rVV10 single point with band energies, 6 runs (12 atoms, 3×3×3 k-mesh): from 17 s (bands at 55 k-points) to 32 s (bands at 320 k-points) on 16 vCPUs (AMD EPYC), summing to 2.7 min.", "BoltzTraP2, band interpolation and Boltzmann transport (12 atoms, 6 bands, 717 irreducible k-points): 24 s on 4 vCPUs (AMD EPYC).", "Together these used 45 vCPU-minutes."]}}